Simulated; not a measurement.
{"formula": "NbSnSb", "space_group": "Fmmm", "property": "electric field gradients and quadrupole couplings", "method": {"name": "r²SCAN", "program": "dft", "known_error": "In our tests on 74 crystals, 83 quadrupole couplings of various elements lay typically 10% from the measured ones, and within 25% four times in five, though small ones can be far off."}, "notes": ["The gradients are for atoms at rest. Vzz is the tensor's principal value of largest size. A coupling is the size of eQVzz/h, for the isotope's tabulated quadrupole moment Q (Stone, IAEA, INDC(NDS)-0833, 2021).", "Spin–orbit coupling is left out, which can move the gradients at and beside Sn and Sb. In our tests it moved some heavy elements' by next to nothing, and Bi's in Bi₂Se₃ by over half.", "The remaining notes are on the crystal's structure and ground state.", "r²SCAN puts grey tin, the reference for Sn, about 0.1 eV per atom too far below white tin, the metal (against the real difference in Mehl et al., arXiv:2010.07168). So a metal's formation energy can be about 0.1 eV too high for each Sn atom, as our fit to measured intermetallics also finds, with a wide scatter. That changes its energy above the hull only where elemental Sn is a competing phase."], "caution": "Some of these results are doubtful; see the notes after them.", "structure": {"cell": {"a": 5.711, "b": 9.456, "c": 9.831}, "sites": [["Nb", "8f", 0.25, 0.25, 0.25], ["Sn", "8h", 0, 0.1539, 0], ["Sb", "8i", 0, 0, 0.3507]], "relaxed_in": "r²SCAN", "starting_structure": "a calculated one from the Materials Project"}, "values": {"sites": {"Nb": {"Vzz_1e21_V_per_m2": -6.13, "asymmetry": 0.51, "isotope": "93Nb", "quadrupole_coupling_size_MHz": 47.4, "highest_NQR_line_MHz": 7.74}, "Sn": {"Vzz_1e21_V_per_m2": -17.4, "asymmetry": 0.75}, "Sb": {"Vzz_1e21_V_per_m2": -17.9, "asymmetry": 0.55, "Vzz_axis": "along b", "isotope": "121Sb", "quadrupole_coupling_size_MHz": 236, "highest_NQR_line_MHz": 67.1}}}, "ground_state": {"method": "r²SCAN", "program": "dft", "energy_above_hull_meV_per_atom": 36, "magnetic_order": "none"}, "notes_on_the_results": {"notes": ["By Löwdin's projections, Sb's p orbital along the axis of Vzz holds 1.19 electrons, and the two across it 1.05 each on average. These counts move charge from anions to cations, so they compare only between sites with like neighbours, and to about 0.03 electron. In our tests an imbalance of under 0.2 electron followed the gradient poorly.", "At Nb and Sn, a coarser mesh of k-points may change the gradient by up to a quarter, or by 0.04 × 10²¹ V/m² where it is small.", "The remaining notes are on the crystal's structure and ground state.", "Another structure of this formula, one from Alexandria in space group Fddd, lies 16 meV per atom below the crystal."]}, "run_times": {"this_property": ["r²SCAN single point with electric field gradients (6 atoms, 2,880 k-points): 14 s on 16 vCPUs (AMD EPYC).", "r²SCAN single point with electric field gradients (6 atoms, 1,372 k-points): 28 s on 4 vCPUs (AMD EPYC).", "r²SCAN single point (6 atoms, 9×9×9 k-mesh): 25 s on 4 vCPUs (AMD EPYC).", "Together these used 7.3 vCPU-minutes."]}}